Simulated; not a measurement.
{"material": "amorphous Pb₄₂Ge₂₅Bi₂₁Nb₁₂ oxide", "nominal_atomic_percent": {"Bi": 8.28, "Ge": 9.86, "Nb": 4.73, "O": 60.55, "Pb": 16.57}, "how_its_cells_were_made": "The learned potential PET-MAD-S 1.6 cooled 6 melts of about 102 atoms (starting temperature 3600 to 4200 K) at 80 to 92 K/ps, with its pressure corrected to DFT's, to 45% of their starting temperature, and then to 300 K in a few ps. VASP, in r²SCAN+rVV10 without spin, then relaxed each glass's atoms and volume at 0 K. Springs kept the hot anions from pairing. So fast a quench leaves more disorder than a real glass has, and the composition may really crystallise or unmix.", "cell": "Number 2 of 6. One cell's values scatter about the glass's.", "atoms_in_the_cell": {"Bi": 8, "Ge": 10, "Nb": 4, "O": 58, "Pb": 16}, "structure": {"method": "A learned potential's quench, last relaxed in r²SCAN+rVV10 by our DFT code.", "cubic_cell_side_angstrom": 11.818, "positions_angstrom": {"Bi": [[10.71, 3.34, 3.0], [5.54, 7.23, 5.83], [9.2, 7.36, 4.83], [6.65, 10.31, 6.18], [7.23, 4.53, 10.34], [6.97, 1.2, 9.09], [0.75, 5.93, 1.9], [9.6, 11.39, 3.3]], "Ge": [[7.44, 2.01, 0.93], [4.39, 3.57, 9.05], [9.34, 10.46, 9.38], [2.6, 0.72, 9.85], [0.34, 3.89, 6.08], [3.59, 5.03, 0.16], [0.96, 0.73, 5.02], [2.55, 5.7, 7.37], [10.36, 5.61, 10.82], [4.57, 10.18, 9.42]], "Nb": [[0.26, 8.58, 3.88], [1.06, 0.95, 1.38], [6.16, 4.23, 2.47], [7.07, 10.41, 0.39]], "O": [[6.68, 1.07, 7.01], [1.83, 0.36, 8.37], [0.22, 11.23, 0.95], [3.78, 6.79, 0.15], [2.59, 0.09, 5.18], [9.12, 2.08, 1.24], [6.82, 8.54, 0.53], [0.47, 0.92, 3.34], [10.61, 5.18, 2.01], [1.79, 1.28, 11.29], [7.35, 8.43, 5.03], [3.87, 1.95, 9.49], [11.56, 3.89, 7.73], [6.1, 8.13, 7.57], [6.18, 5.99, 1.69], [11.05, 4.0, 10.69], [8.18, 11.34, 4.82], [9.23, 6.58, 6.74], [1.79, 9.28, 4.61], [0.23, 6.76, 3.95], [7.98, 4.44, 2.85], [3.72, 8.68, 9.34], [11.08, 10.5, 9.17], [5.37, 10.81, 1.08], [1.58, 5.14, 6.01], [10.73, 8.63, 5.49], [8.82, 5.31, 11.67], [11.74, 2.36, 1.11], [1.74, 6.04, 8.89], [10.69, 4.11, 5.17], [10.38, 9.46, 3.04], [6.66, 3.49, 0.27], [1.23, 2.4, 5.66], [3.55, 4.24, 7.69], [3.43, 7.04, 6.73], [4.7, 9.16, 5.41], [7.09, 0.68, 11.68], [5.4, 0.01, 4.95], [11.36, 6.77, 11.63], [1.0, 4.0, 3.03], [11.52, 11.73, 5.85], [9.78, 6.03, 9.22], [4.57, 10.9, 7.8], [8.73, 10.24, 11.0], [6.21, 10.13, 10.06], [3.64, 11.27, 10.5], [4.47, 4.6, 10.48], [4.12, 4.14, 1.57], [2.86, 1.08, 2.13], [8.81, 9.06, 8.43], [8.37, 2.82, 9.85], [6.31, 2.09, 2.3], [8.81, 0.17, 8.7], [1.88, 4.83, 11.71], [0.77, 8.48, 2.02], [5.36, 4.25, 4.06], [8.16, 10.76, 1.86], [6.06, 3.39, 8.65]], "Pb": [[3.82, 10.69, 3.67], [4.16, 1.08, 6.68], [10.23, 1.87, 11.09], [4.55, 1.06, 0.56], [7.12, 7.98, 9.49], [10.74, 7.88, 7.88], [11.38, 0.63, 7.99], [8.56, 6.4, 1.74], [2.98, 3.12, 3.57], [10.93, 9.25, 0.67], [9.37, 4.44, 7.47], [1.19, 3.8, 9.75], [2.76, 9.31, 6.82], [5.05, 7.88, 1.69], [7.14, 1.56, 4.89], [2.12, 7.68, 10.54]]}}, "density": {"method": "The volume that VASP's r²SCAN+rVV10 gave after the learned potential's quench.", "known_error": "It was 4% from the measured density (root mean square) in 45 oxide glasses and dense films.", "g_per_cm3": 7.06}, "thermal_conductivity": {"method": "Calculated by the harmonic theory of Allen and Feldman, in r²SCAN+rVV10 without spin, by our plane-wave PAW DFT code. That relaxed the cell's atoms again at its volume, to 0.003 eV/Å, and found its force constants by perturbation theory, at 500 eV and Γ. They were interpolated to 4×4×4 wavevectors, with the long-ranged forces of the Born charges. A mode's diffusivity sums its couplings to the others by the heat flux, and we gave that sum's delta function a Gaussian's standard deviation of 0.84 meV, which is four spacings of the lower half of the modes. The modes have Bose–Einstein statistics, and the structure is frozen at every temperature. Anharmonicity, the long free paths of sound waves, any electrons' heat and a film's interfaces are left out.", "known_error": "It usually reads low, and it failed its check on films. For about 55 bulk oxide glasses at room temperature, it gave a median 0.8 of the measured value, and 0.65 to 1.1 for eight in ten. About a quarter of those were measured as diffusivities, which we multiplied by our own heat capacities. For 19 oxide and nitride films the median was 0.8 too, but that range was 0.5 to 1.6, and it predicted the changes between one laboratory's films no better than assuming none. In–Zn and In–Ga–Zn oxides read 0.45 to 0.75, and no oxide of Hf or Zr could be checked. Other temperatures are nearly unchecked, and the cold values can be much lower still, as Si₃N₄'s was at 100 K.", "at_300_k_w_per_m_k": 0.409, "along_x_y_and_z_at_300_k_w_per_m_k": [0.402, 0.374, 0.452], "by_temperature_w_per_m_k": {"100 K": 0.248, "150 K": 0.313, "200 K": 0.358, "250 K": 0.388, "300 K": 0.409, "400 K": 0.436, "500 K": 0.451, "600 K": 0.459}}, "dielectric_response": {"method": "Perturbation theory in r²SCAN+rVV10 by our DFT code, on a shifted 2×2×2 mesh, with the ions' part from the harmonic modes at Γ. One soft mode can dominate that part in a cell.", "known_error": "These weren't themselves checked against measurements. In 356 oxide cells both constants were a median 2% above those of a method in VASP, whose static constant erred by about 25% against measured oxides. That one was 1.6 to 1.8 times too high for five of nine films with much La or Zr, and only 0.4 to 0.6 of the four highest measured constants, those of Nb₂O₅, SrTa₂O₆, LaLuO₃ and a bismuth borate.", "electronic_dielectric_constant": 4.45, "static_dielectric_constant": 20.4, "mean_born_charges_e": {"Bi": 3.84, "Ge": 3.5, "Nb": 5.47, "O": -2.34, "Pb": 3.01}}, "run_times": ["r²SCAN+rVV10 relaxation, perturbation theory with a field and Allen–Feldman sums in our DFT code (96 atoms): 694 s on 16 vCPUs (AMD EPYC)."]}